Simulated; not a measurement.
{"formula": "CePdGa", "space_group": "Pnma", "property": "plasma frequency and Fermi velocity", "method": {"name": "r²SCAN", "program": "The DFT code and BoltzTraP2 26.3.1", "known_error": "In our tests on 28 metals, its plasma frequencies missed the measured ones by 13% in the median and were mostly too high, most of all in the magnets Fe and FeSn, at 1.7 and 2.6 times the measured."}, "notes": ["BoltzTraP2 interpolated the bands from 2484 irreducible k-points. The sums over the Fermi surface are at 300 K, without spin–orbit coupling. The plasma frequency is Drude's, unscreened. All electrons are taken to have one mean free path λ, which isn't calculated. Correlations that make electrons heavier are left out.", "These are the figures of the magnetic order that is given, and can change much with that order.", "Where Ce's 4f states lie at the Fermi level, their correlation can make the real velocity and plasma frequency far lower.", "The remaining notes are on the crystal's structure and ground state.", "r²SCAN leaves the 4f electron of trivalent Ce at the Fermi level, which can make an insulator a metal. A partly filled 4f shell has several states in r²SCAN, and a calculation can end in one that is up to 0.1 eV per atom above the lowest.", "r²SCAN can give a metal moments that are too large, or that the real one lacks, and can choose the wrong order."], "caution": "The crystal's structure or ground state is in some doubt; see the notes after the results.", "structure": {"cell": {"a": 7.137, "b": 4.573, "c": 7.702}, "sites": [["Ce", "4c", 0.0254, 0.25, 0.1995], ["Pd", "4c", 0.2847, 0.25, 0.9064], ["Ga", "4c", 0.1706, 0.25, 0.5785]], "relaxed_in": "r²SCAN", "starting_structure": "a calculated one from the Materials Project"}, "values": {"plasma_frequency_eV": 2.5, "rms_fermi_velocity_1e5_m_per_s": 2.84, "resistivity_times_mean_free_path_1e-16_ohm_m2": 25.2, "lowest_plasma_frequency_eV": 2.33, "highest_plasma_frequency_eV": 2.69, "resistivity_times_mean_free_path_along_best_axis_1e-16_ohm_m2": 22.1, "resistivity_times_mean_free_path_along_worst_axis_1e-16_ohm_m2": 27.4, "spin_polarisation_of_current_percent": -10}, "ground_state": {"method": "r²SCAN", "program": "dft", "energy_above_hull_meV_per_atom": 0, "magnetic_order": "ferromagnetic", "kind_of_order_is_decided_in_this_method": false}, "notes_on_the_results": {"notes": ["The plasma frequency is 2.69 eV along b, 2.47 along a and 2.33 along c, with a root mean square of 2.50.", "The resistivity times λ is 22.1 × 10⁻¹⁶ Ω m² along b, 26.8 along a and 27.4 along c, with a harmonic mean of 25.2.", "The mean plasma frequency is 1.68 eV for the majority spin and 1.85 eV for the minority spin, which add in squares. In these sums the two spins have 0.42 and 0.20 states per eV and atom, with root-mean-square velocities of 2.31 and 3.73 × 10⁵ m/s. With one relaxation time, the current's spin polarisation is 10%, in favour of the minority spin.", "The remaining notes are on the crystal's structure and ground state.", "Learned potentials relaxed some other structures of this formula and put them higher, and DFT didn't calculate them, so one may still be lower.", "The magnetic order is undecided, since the lowest states are too close to rank with confidence."]}, "run_times": {"this_property": ["r²SCAN single point with band energies, 14 runs (12 atoms, 400 k-points, spin-polarised): from 2.8 min (bands at 156 k-points) to 4.2 min (bands at 497 k-points) on 16 vCPUs (AMD EPYC), summing to 48 min.", "BoltzTraP2, band interpolation and Boltzmann transport, 5 runs (12 atoms): from 5 s (19 bands, 63 irreducible k-points) to 42 s (19 bands, 2,484 irreducible k-points) on 4 vCPUs (Intel Xeon), summing to 71 s.", "Together these used 13 vCPU-hours."]}}